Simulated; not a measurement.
{"guest": "O", "face": "tetragonal WSi₂(112)", "about": "O in place of W, from the face inwards. That bears on whether it gathers at the face of a growing film of WSi2, or is buried in it. The face was cut from the crystal with a = 3.23, c = 7.86 Å, with Si outermost. Its outer atoms shift off their symmetric places, in patterns that lie within 0.02 eV a cell of one another.", "method": "Plane-wave PAW DFT in VASP 6.6.1, with its usual datasets at 450 eV. rev-vdW-DF2 made the structures, from the proposals of the learned potential PET-MAD. RPBE, BEEF-vdW and r²SCAN+rVV10 are single points on those, with all lengths scaled to each one's own lattice. The face is an ideal one, in a small cell with no other defect, and energies are electronic unless they say otherwise. The slab is W20Si48, 10.4 Å thick with its lowest 20 atoms held, in a cell of 0.83 nm² by 24 Å. Its k-mesh is 3×2 shifted for structures and 4×4 shifted for energies, which are extrapolated from a Gaussian smearing of 0.2 eV, and have a dipole correction. The slab's runs have no spin, and each state was tested for a magnet from one start in rev-vdW-DF2. Against rev-vdW-DF2's, lengths are +0.5% in RPBE, +0.0% in BEEF-vdW, -0.6% in r²SCAN+rVV10. The guest is counted from H2O less H2, in the gas, and the atom that it replaces from solid W, which needn't be in equilibrium with this compound.", "search": "One W atom was replaced in each of 3 of its planes. At each site, PET-MAD relaxed 32 starts up to 1.5 Å off the site, and DFT the lowest one or two that stayed within 2.4 Å of it and left the other atoms on theirs. Any structure in which whole planes of the film had slid was set aside, even if lower, since these values are for the unfaulted film. The guest may be lower between the atoms, on top of the face, or where a neighbour has filled the site, none of which is sought here, and nor is any barrier.", "known_errors": ["Our check against measurements, mostly quoted ones, had only lone atoms in pure metals, with no halogen and only two on a lattice site. It added the interstitials' zero-point energies. For the deepest H's energy against the enthalpy of solution in the bulk, in 14 cases (H), rev-vdW-DF2 was off by a mean 0.11 eV (24% of their mean size), and by 21% in the changes between them, which met our mark. The first figure is 42% in RPBE, 52% in BEEF-vdW and 23% in r²SCAN+rVV10. For the face's state against the deepest, beside the enthalpy of segregation, in 15 cases (C, S, Si and H), rev-vdW-DF2 was off by a mean 0.29 eV (23% of their mean size), and by 56% in the changes between them, which missed our mark. The first figure is 25% in RPBE, 25% in BEEF-vdW and 30% in r²SCAN+rVV10. Those on a lattice site were off by 0.70 eV (50%) and 0.75 eV (79%), against measurements that we had marked beforehand as weak.", "In random samples, the differences between a case's states and tops moved by a mean 0.01 eV (1% of their mean size) and at most 0.10 eV, in 174 cases, with two more k-points each way in rev-vdW-DF2. Lone atoms' formation energies then moved by a mean 0.01 eV (1% of their mean size) and at most 0.14 eV, in 171 cases. The Bader charges' grid wasn't tested.", "Our DFT code, a second code with its own datasets, differed on the energies between states and tops by a mean 0.02 eV (1% of their mean size) and at most 0.14 eV, in 122 cases, and in r²SCAN+rVV10 by a mean 0.02 eV (1% of their mean size) and at most 0.15 eV, in 122 cases. It didn't repeat the formation energies.", "On lattice sites, a larger slab moved those differences in rev-vdW-DF2 by a mean 0.11 eV (13% of their mean size) and at most 0.53 eV, in 18 cases, and the formation energies by a mean 0.09 eV (5% of their mean size) and at most 0.59 eV, in 20 cases.", "Between the atoms, a larger slab moved those differences in rev-vdW-DF2 by a mean 0.08 eV (4% of their mean size) and at most 0.37 eV, in 9 cases, and the formation energies by a mean 0.05 eV (4% of their mean size) and at most 0.20 eV, in 9 cases.", "With three times the starts, on the same potential, 1 of 119 states and 1 of 15 tops were new or over 0.05 eV lower."], "sites": [{"site_under_the_outermost_atoms_Å": 1.2, "the_guest_lies": "beside or over the vacancy, rather than in it", "formation_energy_eV": {"rev-vdW-DF2": 1.51, "RPBE": 2.08, "BEEF-vdW": 1.81, "r²SCAN+rVV10": 1.8, "range": "0.57 eV, 32% of their mean size", "signs": "agree"}, "energy_over_that_at_5.1_Å_eV": {"rev-vdW-DF2": -1.56, "RPBE": -1.53, "BEEF-vdW": -1.69, "r²SCAN+rVV10": -1.59, "range": "0.16 eV, 10% of their mean size", "signs": "agree"}, "in_rev-vdW-DF2": {"move_off_the_site_Å": 1.66, "height_over_the_clean_face's_outermost_atoms_Å": -0.33, "nearest_neighbours_Å": {"Si": [1.79, 1.87, 1.89]}, "bader_charge_e": -1.64, "largest_move_of_a_film_atom_Å": 0.74, "it_and_its_neighbours_Å": "O 0.00 0.00 -0.33; Si 1.49 0.98 -0.44; Si -1.15 0.47 -1.74; Si -0.83 -1.69 -0.52"}}, {"site_under_the_outermost_atoms_Å": 3.1, "the_guest_lies": "beside or over the vacancy, rather than in it", "formation_energy_eV": {"rev-vdW-DF2": 2.3, "RPBE": 2.83, "BEEF-vdW": 2.7, "r²SCAN+rVV10": 2.55, "range": "0.53 eV, 20% of their mean size", "signs": "agree"}, "energy_over_that_at_5.1_Å_eV": {"rev-vdW-DF2": -0.76, "RPBE": -0.78, "BEEF-vdW": -0.8, "r²SCAN+rVV10": -0.83, "range": "0.07 eV, 9% of their mean size", "signs": "agree"}, "in_rev-vdW-DF2": {"move_off_the_site_Å": 1.28, "height_over_the_clean_face's_outermost_atoms_Å": -2.44, "nearest_neighbours_Å": {"Si": [1.79, 1.81, 1.96]}, "bader_charge_e": -1.7, "largest_move_of_a_film_atom_Å": 0.51, "it_and_its_neighbours_Å": "O 0.00 0.00 -2.44; Si -0.23 -1.43 -1.39; Si -0.21 1.09 -1.02; Si 1.95 -0.06 -2.57"}}, {"site_under_the_outermost_atoms_Å": 5.1, "the_guest_lies": "beside or over the vacancy, rather than in it", "formation_energy_eV": {"rev-vdW-DF2": 3.07, "RPBE": 3.61, "BEEF-vdW": 3.5, "r²SCAN+rVV10": 3.39, "range": "0.54 eV, 16% of their mean size", "signs": "agree"}, "in_rev-vdW-DF2": {"move_off_the_site_Å": 1.23, "height_over_the_clean_face's_outermost_atoms_Å": -5.48, "nearest_neighbours_Å": {"Si": [1.71, 1.94, 1.99]}, "bader_charge_e": -1.64, "largest_move_of_a_film_atom_Å": 0.27, "it_and_its_neighbours_Å": "O 0.00 0.00 -5.48; Si -0.26 1.30 -6.56; Si 1.92 -0.08 -5.70; Si -0.22 1.05 -3.81"}}], "doubts": ["Some of these results are doubtful; see the notes after them."], "notes_on_the_results": {"doubts": ["The state at 1.2 Å isn't the lowest that was found. A structure with the guest over 2.4 Å from the site lies 0.57 eV lower, in rev-vdW-DF2 on the structures' mesh, and such structures weren't sought for themselves."]}, "run_times": ["rev-vdW-DF2 single points on a crystal at several volumes in VASP, 2 runs (1 to 3 atoms): 327 to 403 s each on 16 vCPUs (AMD EPYC, Intel Xeon).", "RPBE single points on a crystal at several volumes in VASP, 2 runs (1 to 3 atoms): 21 to 76 s each on 16 vCPUs (AMD EPYC, Intel Xeon).", "BEEF-vdW single points on a crystal at several volumes in VASP, 2 runs (1 to 3 atoms): 228 to 552 s each on 16 vCPUs (AMD EPYC, Intel Xeon).", "r²SCAN+rVV10 single points on a crystal at several volumes in VASP, 2 runs (1 to 3 atoms): 94 to 250 s each on 16 vCPUs (AMD EPYC).", "a search with the learned potential PET-MAD, 4 runs (68 atoms): 55 to 301 s each on 16 vCPUs (AMD EPYC, Intel Xeon).", "rev-vdW-DF2 relaxation of a slab in VASP, with the learned potential PET-MAD choosing the steps, 9 runs (68 atoms): 561 to 1,976 s each on 16 vCPUs (AMD EPYC, Intel Xeon).", "rev-vdW-DF2 single point on a slab in VASP, with Bader's charges by critic2, 6 runs (68 atoms): 424 to 851 s each on 16 vCPUs (AMD EPYC).", "RPBE, BEEF-vdW and r²SCAN+rVV10 single points on a slab in VASP, 4 runs (68 atoms): 2,774 to 3,207 s each on 16 vCPUs (AMD EPYC).", "rev-vdW-DF2 test for spin in VASP, 4 runs (68 atoms): 1,015 to 1,299 s each on 16 vCPUs (AMD EPYC).", "rev-vdW-DF2 relaxation of a molecule, and its single points in four functionals, in VASP, 2 runs (2 to 3 atoms): 132 to 209 s each on 16 vCPUs (AMD EPYC)."]}